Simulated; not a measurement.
{"formula": "CsAsBrF3", "space_group": "P-1", "property": "spin–orbit splittings at the band edges", "method": {"name": "r²SCAN with spin–orbit coupling", "program": "dft", "known_error": "In our tests on 11 semiconductors with no atom heavier than tellurium, r²SCAN's split-off energies were typically 5% under the measured ones (in Carrier and Wei, arXiv:cond-mat/0403409), while its gaps are usually too narrow, and its spin splittings have had only one test against measurement (Sakano et al., arXiv:1205.3005)."}, "notes": ["The bands, and so the gap, were made self-consistent with spin–orbit coupling, with no atom moved.", "The crystal has an inversion, which with time reversal keeps every level twofold, so no band's spins are split.", "Coordinates of k are in the reciprocal axes of the conventional cell.", "The remaining notes are on the crystal's structure and ground state.", "The gap of a halide in r²SCAN is typically 25 to 35% too narrow, by our tests."], "caution": "The crystal's structure or ground state is in some doubt; see the notes after the results.", "structure": {"cell": {"a": 4.91, "b": 8.19, "c": 8.865, "alpha": 115.59, "beta": 97.34, "gamma": 107.05}, "sites": [["Cs", "2i", -0.0029, 0.3331, 0.1751], ["As", "2i", 0.34, 0.1476, 0.7111], ["Br", "2i", 0.5041, 0.7897, 0.5861], ["F", "2i", 0.2709, 0.7411, 0.1972], ["F", "2i", 0.3023, 0.1305, 0.9034], ["F", "2i", 0.328, 0.3852, 0.8056]], "relaxed_in": "r²SCAN", "starting_structure": "a calculated one from the Open Quantum Materials Database"}, "values": {"r²SCAN_gap_without_the_coupling_eV": 4.58, "r²SCAN_gap_with_the_coupling_eV": 4.52, "valence_top_at": "near k = (−0.21, 0.29, 0.33)", "conduction_bottom_at": "near k = (0.5, −0.46, 0.38)", "valence_spin_splitting_meV": 0, "valence_spin_splitting_coefficient_α_eV_Å": 0, "conduction_spin_splitting_meV": 0, "conduction_spin_splitting_coefficient_α_eV_Å": 0}, "ground_state": {"method": "r²SCAN", "program": "dft", "energy_above_hull_meV_per_atom": 0, "magnetic_order": "none"}, "notes_on_the_results": {"notes": ["Without the coupling, neither edge is a threefold level that lies clear of the other bands, so no split-off energy is given.", "The remaining notes are on the crystal's structure and ground state.", "Started from a learned potential's guess instead, DFT relaxes the crystal into another form, with space group C2/m and 23.91 Å³ per atom, which is 5 meV per atom lower."]}, "run_times": {"this_property": ["r²SCAN+SOC single point with band energies (12 atoms, 45 k-points, with a search for the band edges over many further k-points): 14 s on 16 vCPUs (AMD EPYC)."]}}